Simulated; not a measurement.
{"formula": "PdS2", "space_group": "Pbca", "property": "the gap in a hybrid whose exact exchange follows the crystal's screening at every distance", "method": {"name": "a range-separated dielectric-dependent hybrid, starting from the crystal as relaxed in r²SCAN", "program": "dft", "run_in": "DD-RSH-CAM with spin–orbit coupling", "in_general": "DD-RSH-CAM (Chen et al., 2018, Phys. Rev. Materials 2, 073803) has full exact exchange at short range, and at long range a share 1/ε∞, by r²SCAN. Elements beyond Ni bring spin–orbit coupling, except beside some lanthanides. Zero-point motion is omitted. On 37 semiconductors without O or Cu, at measured cells, its mean error was 0.16 eV, and plain HSE06's 0.22. Many oxides' gaps are 0.5 to 1 eV too wide. The DFT code gives the permittivity, the screening and the levels. Our own scripts fit the range, and find the band edges, taking levels between the k-mesh's points from a like hybrid of shorter range.", "caveats": ["Where a band edge is made of d levels whose shell isn't full, DD-RSH-CAM's gap can be far too wide: by 1 to 3 eV in the monoxides from MnO to NiO (Liu et al., 2020, J. Phys.: Condens. Matter 32, 015502). In our tests it is 0.7 eV too wide in TiO₂, whose shell is empty, and in LiCoO₂, whose cobalt has no moment, it is 6.5 eV where HSE06 gives 4.2."]}, "notes": ["The DFT code calculated the crystal as relaxed in r²SCAN, with no atom moved, and made its orbitals self-consistent in the dielectric-dependent hybrid DD-RSH-CAM. Here its share of exact exchange falls from 100% at short range to 8.9% at long range, and the rest is PBE's. The share is half way down when two electrons are 0.37 Å apart.", "Where a band edge is made of d levels whose shell isn't full, DD-RSH-CAM's gap can be far too wide: by 1 to 3 eV in the monoxides from MnO to NiO (Liu et al., 2020, J. Phys.: Condens. Matter 32, 015502). In our tests it is 0.7 eV too wide in TiO₂, whose shell is empty, and in LiCoO₂, whose cobalt has no moment, it is 6.5 eV where HSE06 gives 4.2."], "caution": "Some of these results are doubtful; see the notes after them.", "values": {"band_gap_by_DD-RSH-CAM_in_eV": 1.37, "excess_of_the_least_direct_gap_over_the_band_gap_by_DD-RSH-CAM_in_eV": 0.72, "electronic_permittivity_by_r²SCAN": 11.18, "inverse_range_of_the_screening_in_Å⁻¹": 1.29}, "structure": {"cell": {"a": 5.48, "b": 5.568, "c": 7.89}, "sites": [["Pd", "4a", 0, 0, 0], ["S", "8c", 0.1048, 0.1106, 0.4213]], "relaxed_in": "r²SCAN", "starting_structure": "a measured one from the Crystallography Open Database"}, "notes_on_the_results": {"notes": ["The share at long range is the inverse of the electronic permittivity, which by perturbation theory in r²SCAN is 11.2, the mean of the principal values 5.3, 14.0 and 14.2. One share is a rough description of screening that differs so much by direction.", "The inverse range, μ = 1.29 Å⁻¹, is fitted to the screening, as calculated at 1014 wavevectors in the random-phase approximation on r²SCAN's bands.", "Band gap in DD-RSH-CAM, with spin–orbit coupling: 1.37 eV, indirect, from Γ to a point near k = (0.4, 0.46, 0). The least direct gap is 2.09 eV, at a point near k = (0.27, 0.01, 0). Without the coupling the band gap is the same. The change that the coupling makes was found on a coarser k-mesh. Here k is in the reciprocal axes of the conventional cell."]}, "run_times": {"this_calculation": ["r²SCAN DFPT permittivity and Born charges with their ground state (12 atoms, 96 k-points, 384-point k-mesh for the field's response in a reduced basis): 2.3 min on 16 vCPUs (AMD EPYC).", "RPA@r²SCAN dielectric matrix at one q-point with its ground state (12 atoms, 2 k-points, 1,004 empty bands, 150 eV screening cutoff): 12 s on 16 vCPUs (AMD EPYC).", "DD-RSH-CAM single point, 2 runs (12 atoms): 27 s (24 k-points) and 62 s (64 k-points) on 16 vCPUs (AMD EPYC).", "DD-RSH-CAM's screened stand-in single point with band energies, 2 runs (12 atoms): 51 s (24 k-points, bands at 7 k-points) and 3.3 min (64 k-points, bands at 5 k-points) on 16 vCPUs.", "r²SCAN+SOC single point with band energies (12 atoms, 72 k-points, with a search for the band edges over many further k-points): 5.3 min on 16 vCPUs (Intel Xeon).", "DD-RSH-CAM+SOC single point (12 atoms, 24 k-points): 2.5 min on 16 vCPUs (AMD EPYC).", "DD-RSH-CAM's screened stand-in+SOC single point with band energies (12 atoms, 24 k-points, bands at 2 k-points): 3.3 min on 16 vCPUs (AMD EPYC).", "Together these used 5.1 vCPU-hours."]}}